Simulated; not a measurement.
{"formula": "GeCl4", "space_group": "P2_1/c", "property": "electric field gradients and quadrupole couplings", "method": {"name": "r²SCAN+rVV10", "program": "dft", "known_error": "In our tests on 74 crystals, 83 quadrupole couplings of various elements lay typically 10% from the measured ones, and within 25% four times in five, though small ones can be far off."}, "notes": ["The gradients are for atoms at rest. Vzz is the tensor's principal value of largest size. A coupling is the size of eQVzz/h, for the isotope's tabulated quadrupole moment Q (Stone, IAEA, INDC(NDS)-0833, 2021). A site's number counts its element's sites in the structure's order.", "The remaining notes are on the crystal's structure and ground state.", "In a crystal of molecules, the gap in r²SCAN+rVV10 was typically 35 to 45% narrower than by G₀W₀ in our tests."], "caution": "Some of these results are doubtful; see the notes after them.", "values": {"sites": {"Ge": {"Vzz_1e21_V_per_m2": -0.21, "asymmetry": 0.98, "isotope": "73Ge", "quadrupole_coupling_size_MHz": 1.02, "highest_NQR_line_MHz": 0.156}, "Cl1": {"Vzz_1e21_V_per_m2": 26.4, "asymmetry": 0.02, "Vzz_axis": "towards a neighbouring Ge", "isotope": "35Cl", "quadrupole_coupling_size_MHz": 52.1, "highest_NQR_line_MHz": 26.1}, "Cl2": {"Vzz_1e21_V_per_m2": 26.4, "asymmetry": 0.02, "Vzz_axis": "towards a neighbouring Ge", "isotope": "35Cl", "quadrupole_coupling_size_MHz": 52.2, "highest_NQR_line_MHz": 26.1}, "Cl3": {"Vzz_1e21_V_per_m2": 26.4, "asymmetry": 0.0, "Vzz_axis": "towards a neighbouring Ge", "isotope": "35Cl", "quadrupole_coupling_size_MHz": 52.1, "highest_NQR_line_MHz": 26.0}, "Cl4": {"Vzz_1e21_V_per_m2": 26.1, "asymmetry": 0.0, "Vzz_axis": "towards a neighbouring Ge", "isotope": "35Cl", "quadrupole_coupling_size_MHz": 51.6, "highest_NQR_line_MHz": 25.8}}}, "structure": {"cell": {"a": 9.487, "b": 6.345, "c": 9.565, "beta": 102.28}, "sites": [["Ge", "4e", 0.2481, 0.0764, 0.3646], ["Cl", "4e", 0.0683, 0.0729, 0.1902], ["Cl", "4e", 0.1942, 0.5811, 0.0409], ["Cl", "4e", 0.3087, 0.1089, 0.9214], ["Cl", "4e", 0.4231, 0.5807, 0.8047]], "relaxed_in": "r²SCAN+rVV10", "starting_structure": "a measured one from the Crystallography Open Database"}, "ground_state": {"method": "r²SCAN+rVV10", "program": "dft", "energy_above_hull_meV_per_atom": 0, "magnetic_order": "none"}, "notes_on_the_results": {"notes": ["By Löwdin's projections, Cl1's p orbital along the axis of Vzz holds 1.48 electrons, and the two across it 1.92 each on average; Cl2's p orbital along the axis of Vzz holds 1.48 electrons, and the two across it 1.92 each on average; Cl3's p orbital along the axis of Vzz holds 1.48 electrons, and the two across it 1.92 each on average. These counts move charge from anions to cations, so they compare only between sites with like neighbours, and to about 0.03 electron. In our tests such counts followed large changes of a gradient, but not always those of about 10%.", "Where the asymmetry is near 1, Vzz's sign and axis say little.", "The remaining notes are on the crystal's structure and ground state.", "Its volume ends 5% smaller than in the measured structure from which it began. The calculation leaves out thermal and zero-point expansion."]}, "run_times": {"this_property": ["r²SCAN+rVV10 single point with electric field gradients (20 atoms, 72 k-points): 17 s on 16 vCPUs (AMD EPYC).", "r²SCAN+rVV10 single point (20 atoms, 72 k-points): 20 s on 16 vCPUs (AMD EPYC).", "Together these used 9.9 vCPU-minutes."]}}